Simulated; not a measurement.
{"formula": "Ca2NF", "space_group": "Fd-3m", "property": "surface energy and band edges", "of": {"face": "(3 1 1)", "terminations": ["2 Ca (out of 3 Ca), with NF2 (out of NF3) at 0.65 Å, 3 Ca at 1.33 Å and Ca at 1.56 Å beneath it as cut", "F (out of NF3), with Ca (out of 3 Ca) at 0.72 Å and Ca at 0.90 Å beneath it as cut"]}, "method": {"name": "r²SCAN on a slab", "program": "dft"}, "notes": ["The cut isn't flat, but goes round some atoms.", "The cut breaks 15.9 Ca–F (2.59 Å) and 8.6 Ca–N (2.38 Å) bonds per nm², for the two new faces together.", "The slab's two sides differ, so its energy and stress are their means, and any pair of numbers is in the order of the terminations.", "The slab is bare and stoichiometric. A learned potential (PET-OMat) chose its cut.", "The remaining notes are on the crystal's structure and ground state.", "The gap in r²SCAN is typically 20 to 30% too narrow, by our tests."], "caution": "Some of these results are doubtful; see the notes after them.", "values": {"mean_surface_energy_J_per_m2": null, "ionisation_energy_eV": null, "electron_affinity_eV": null}, "structure": {"origin_choice": 2, "cell": {"a": 9.93}, "sites": [["Ca", "32e", 0.2396, 0.2396, 0.2396], ["N", "16c", 0, 0, 0], ["F", "16d", 0.5, 0.5, 0.5]], "relaxed_in": "r²SCAN", "starting_structure": "a calculated one from the Open Quantum Materials Database", "slab": {"atoms": 96, "thickness_A": 18.0, "surface_cell": {"a": 7.02, "b": 12.16, "gamma": 106.8}}}, "ground_state": {"method": "r²SCAN", "program": "dft", "energy_above_hull_meV_per_atom": 0, "magnetic_order": "none"}, "notes_on_the_results": {"notes": ["As cut, the slab has an electric field inside, from a polar cut or from charge that passes between its sides, and it wasn't relaxed. Another termination of this face needn't have one. Such a field tilts a slab's levels, and makes its energy depend on its thickness. So its figures are unreliable, and none is given as a value."], "on_the_method": {"known_error": "None applies, since it gives no value."}}, "run_times": {"this_property": ["The learned potential PET-OMat, first guess at the structure, which DFT may not use (16 atoms): 9 s on 4 vCPUs (AMD EPYC).", "The learned potential PET-OMat, screening and relaxations of candidate slabs, 3 runs (at most 128 atoms): from 56 s (1 face) to 3.9 min (7 faces) on 16 vCPUs, summing to 6.4 min.", "r²SCAN relaxation in a fixed cell, 9 runs (cell with vacuum): from 17 s (48 atoms, 9 k-points, 5 steps) to 5.7 min (96 atoms, 18 k-points, 6 steps) on 16 vCPUs (AMD EPYC), summing to 18 min.", "r²SCAN single point, 5 runs: from 10 s (16 atoms, 45 k-points) to 38 s (48 atoms, 9 k-points, cell with vacuum) on 4 vCPUs (AMD EPYC), summing to 1.7 min.", "r²SCAN single point, 22 runs: from 14 s (16 atoms, 99 k-points) to 21 min (192 atoms, 20 k-points, cell with vacuum) on 16 vCPUs (AMD EPYC), summing to 67 min.", "r²SCAN single point with band energies, 3 runs (9 k-points, bands at 10 k-points, cell with vacuum): from 48 s (80 atoms) to 4.7 min (128 atoms) on 16 vCPUs (AMD EPYC), summing to 9.9 min.", "r²SCAN single point with band energies, 2 runs (16 atoms, bands at 1 k-point): 6 s (3×3×3 k-mesh) and 7 s (4×4×4 k-mesh) on 4 vCPUs (AMD EPYC).", "HSE06 single point (16 atoms, 4×4×4 k-mesh): 16 s on 16 vCPUs (AMD EPYC).", "HSE06 single point, 2 runs (cell with vacuum): 8.1 min (48 atoms, 4 k-points) and 23 min (80 atoms, 2 k-points) on 16 vCPUs (AMD EPYC).", "HSE06 single point (80 atoms, 4 k-points, cell with vacuum): 69 min on 32 vCPUs (AMD EPYC).", "HSE06 single point, unfinished (64 atoms, 9 k-points, cell with vacuum): 5.0 h on 16 vCPUs (AMD EPYC).", "Together these used 152 vCPU-hours.", "These runs were for 6 cuts of its faces together."]}}